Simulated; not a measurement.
{"formula": "FeRhIr", "space_group": "P3m1", "property": "orbital make-up of the electronic states", "method": {"name": "r²SCAN, with Löwdin's projections of the states", "program": "our DFT code", "known_error": "In our tests on 61 crystals, our DFT code and VASP agreed within 0.05 eV on a centre and 1 point on a share nine times in ten, but another choice of orbitals often changes a share by 10 to 60% of itself, and typically moves a centre by 0.1 eV, or by 0.3 for an early metal's d and 0.7 for a metal's p."}, "notes": ["Our DFT code projects the states on free atoms' orbitals, made orthogonal by Löwdin's method, and our own script averages over energy, so counts and shares are approximate.", "A shell's centre is the mean energy of the middle 80% of its filled states, over all its element's atoms, and its marks are the means around their 10% and 90% points. Its count includes its share of the bonds, so a formally empty shell has one too.", "Energies are from the Fermi level, and states are counted down to −12 eV. A shell may have gaps between its marks, so its centre is a mean and needn't be a level. Weight in a distant band can pull a mark far out, and the centre too.", "Densities of states are of both spins, and are converged to about 5%, except beside narrow peaks and in dips. Those at the Fermi level are averaged over about 0.1 eV, so beside a steep edge they take in its tail.", "The rest of the states lies in shells that aren't named, such as most elements' outer s, or in no orbital, as between the atoms. Most metals' empty p shells aren't projected on, so their neighbours' counts and shares take in part of that weight.", "These states are calculated without spin–orbit coupling, which would split Ir 5d.", "The remaining notes are on the crystal's structure and ground state.", "r²SCAN puts the magnetic metals Cr, Fe and Co too low in energy beside many of their compounds, so one that has been made can seem unstable, most of all where that element is among its competing phases.", "r²SCAN can give a metal moments that are too large, or that the real one lacks, and can choose the wrong order."], "values": {"filled_shells": {"Fe 3d": {"electrons_per_atom": 6.5, "centre_eV": -3.24, "lower_mark_eV": -5.4, "upper_mark_eV": -0.8}, "Rh 4d": {"electrons_per_atom": 8.2, "centre_eV": -2.94, "lower_mark_eV": -5.4, "upper_mark_eV": -0.7}, "Ir 5d": {"electrons_per_atom": 7.9, "centre_eV": -3.54, "lower_mark_eV": -6.2, "upper_mark_eV": -0.8}}, "states_at_the_fermi_level_per_eV_per_atom": 1.16, "mean_states_per_eV_per_atom_in_ranges_from_the_fermi_level": {"−1.5 to 0 eV": 1.17, "−0.3 to 0 eV": 1.02, "0 to 0.3 eV": 1.01, "0 to 1.5 eV": 0.9}, "shares_at_the_fermi_level_percent": {"Ir 5d": 34, "Rh 4d": 34, "Fe 3d": 27, "the rest": 6}, "states_at_the_fermi_level_per_eV_per_atom_of_its_element": {"Fe 3d": 0.93, "Rh 4d": 1.17, "Ir 5d": 1.18}}, "structure": {"cell": {"a": 2.695, "c": 6.45}, "sites": [["Fe", "1a", 0, 0, 0], ["Rh", "1b", "1/3", "2/3", 0.3213], ["Ir", "1c", "2/3", "1/3", 0.6776]], "relaxed_in": "r²SCAN", "starting_structure": "a calculated one from the Alexandria database"}, "ground_state": {"method": "r²SCAN", "program": "our DFT code", "energy_above_hull_meV_per_atom": 108, "magnetic_order": "antiferromagnetic"}, "notes_on_the_results": {"notes": ["Within 1.5 eV of the Fermi level the density of states, per eV and atom and averaged over about 0.1 eV, is highest (1.44) at +1.45 eV. Within 1.5 eV of the Fermi level it is lowest (0.60) at +0.85 eV."]}, "run_times": {"this_property": ["Our DFT code, r²SCAN single point with density of states (6 atoms, 675 k-points, 3,920-point k-mesh for the density of states, spin-polarised): 23 s on 16 vCPUs (AMD EPYC)."]}}